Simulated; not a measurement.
{"material": "amorphous Be₀.₆Zr₀.₄O₁.₄ on InP", "family": "amorphous insulators on silicon, germanium and other cubic channels", "design": {"channel": "InP", "host": "Be", "guest": "Zr", "share": 0.4, "nitrogen": 0}, "what": "band alignment of amorphous Be₀.₆Zr₀.₄O₁.₄ and InP(001), as the mean of 10 stacks", "method": "A stack is periodic, with two abrupt interfaces on InP(001), and has no native oxide, interlayer, hydrogen or fixed charge. Both of the channel's faces end in In. The insulator has just enough extra anions to take the electrons of the faces' cut bonds. The insulator was melted and quenched between the faces by the learned potential PET-MAD, with every mass set to 25 u, under restraints that keep the channel whole, its back bonds free of anions, the anions apart and the film unpolarised. Then r²SCAN relaxed it for up to about eight steps at one k-point, with the channel's inner planes held, and lined up the two sides by the potentials at their atoms. The insulator's edges are medians over 6 cells of the glass alone, which PET-MAD quenched and r²SCAN relaxed. They are from PBE0 with 1/ε∞ of exact exchange, in one snapshot of PET-MAD's zero-point and 300 K vibrations. The channel's edges are HSE06's at r²SCAN's lattice, with the valence edge raised as spin–orbit coupling raises r²SCAN's. The code is our DFT code, but for the channel's lattice and spin–orbit shift and the glass's ε∞, which are VASP's. The optical permittivity is from r²SCAN in VASP.", "check_against_measurements": {"summary": "This method failed its check, against internal photoemission from one group on 12 channels and photoemission from seven groups on silicon. Between channels, a change in the insulator's conduction edge over the channel's valence edge was 0.68 eV off (root mean square), where 0.5 was allowed and predicting no change gives 0.70. A change of insulator was 0.69 eV off for electrons, against 0.64, and 0.87 for holes, against 0.92. Without silica, both were about twice as far off as predicting no change. Against internal photoemission, the conduction edges of insulators other than silica lay 0.5 eV too low on silicon, on average, and 0.5 eV too high on germanium. Barriers for holes were 0.7 eV too high on average, and Al₂O₃'s and HfO₂'s on silicon 0.9 to 2.3 eV too high. Nine of the alloy channels weren't compared, SiGe among them. The channel's gap, which the barrier for electrons subtracts, is unchecked, as are the density, the permittivity and the bonds.", "properties": {}}, "caveats": ["The potential feels no long-range field, and it sets where the ions near the interface end up, and so the interface's dipole. Melting eight pairs again in r²SCAN moved their mean barriers by up to 0.7 eV, and the standard errors leave that out.", "A stack has a gap if r²SCAN gives it over 0.3 eV at its one k-point. The others are averaged in, and the mean is unsound if they are the majority.", "By our own rule, a cell is partly crystallised if its cations' strongest Bragg peak is over half a perfect crystal's. Glassy ones have 0.15 to 0.4 of it, and some lie between.", "The hybrid's gaps of these glasses can miss those of real films by about 2 eV either way. Silica's is 9.9 eV against a measured 8.9 (Afanas'ev and Stesmans, 2000)."], "percent_of_stacks_with_a_gap": 100.0, "channel_gap_ev": 1.329, "values": {"electron_barrier_ev": 2.793, "hole_barrier_ev": 2.324, "insulator_gap_ev": 6.447, "density_g_cm3": 4.107, "optical_permittivity": 3.7}, "standard_errors_of_sampling": {"electron_barrier_ev": 0.105, "hole_barrier_ev": 0.065, "insulator_gap_ev": 0.093, "density_g_cm3": 0.049, "optical_permittivity": 0.05}, "standard_deviation_between_stacks_ev": 0.182, "with_the_glass_edges_from": {"r2scan": {"electron_barrier_ev": 1.979, "hole_barrier_ev": 1.159}, "hse06": {"electron_barrier_ev": 2.33, "hole_barrier_ev": 1.949}, "dielectric_dependent_pbe0_at_rest": {"electron_barrier_ev": 2.756, "hole_barrier_ev": 2.472}}, "partly_crystallised_but_counted_with_the_rest": {"stacks": "0 of 10", "cells_of_the_glass": "0 of 6"}, "definitions": "The barrier for holes is the channel's valence edge less the insulator's, and that for electrons is the insulator's conduction edge less the channel's. By our own rule, the glass's valence edge passes over one filled level for every 20 anions, which in oxides usually puts it 0.2 to 0.7 eV under the highest, and with nitrogen can put it further. Its conduction edge passes over up to as many empty levels that are spread over fewer than ten atoms.", "run_times": ["r²SCAN and HSE06 on the channel's crystal in our DFT code (8 atoms): 28 s on 16 vCPUs (AMD EPYC).", "melt, quench and vibrations of the glass with PET-MAD, 6 runs (120 atoms): 2,564 to 3,360 s each on 4 vCPUs (AMD EPYC).", "r²SCAN relaxation of the glass in our DFT code, 6 runs (120 atoms): 174 to 343 s each on 16 vCPUs (AMD EPYC, Intel Xeon).", "levels of the glass in our DFT code, once with HSE06 and twice with dielectric-dependent PBE0, 6 runs (120 atoms): 174 to 747 s each on 16 vCPUs (AMD EPYC, Intel Xeon).", "melt and quench of the insulator on the channel with PET-MAD, 10 runs (268 atoms): 1,334 to 3,686 s each on 16 vCPUs (AMD EPYC).", "r²SCAN relaxation of the stack in our DFT code, 10 runs (268 atoms): 171 to 715 s each on 16 vCPUs (AMD EPYC, Intel Xeon)."]}